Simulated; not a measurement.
{"formula": "ZrSi2", "space_group": "Cmcm", "property": "relaxed structure and ground state", "method": {"name": "LAK", "program": "VASP 6.6.1", "in_general": "The crystal is relaxed with density functional theory in VASP, a plane-wave PAW code, using LAK, a meta-GGA functional, with spin. DFT starts from a learned potential's guess (PET-MAD or PET-OMat) where that lies near the starting structure, and from the starting structure too where the guess goes far. A few collinear magnetic orders are tried wherever a moment survives, and the relaxation keeps the starting symmetry unless such an order lowers it. All this is at 0 K, for perfectly ordered crystals, without zero-point energy, spin–orbit coupling, a Hubbard U or long-range dispersion forces. VASP gives the energies, forces and stresses, and our own optimiser moves the atoms and the cell, with the stress corrected for the finite cutoff."}, "values": {"volume_Å3_per_atom": 17.07, "density_g_per_cm3": 4.78, "formation_energy_eV_per_atom": -0.549, "band_gap_eV": 0.0, "magnetic_order": "none"}, "structure": {"cell": {"a": 3.706, "b": 15.066, "c": 3.669}, "sites": [["Zr", "4c", 0, 0.1066, 0.25], ["Si", "4c", 0, 0.4497, 0.25], ["Si", "4c", 0, 0.7495, 0.25]], "relaxed_in": "LAK", "starting_structure": "a measured one from the Crystallography Open Database", "before_relaxation": {"space_group": "Cmcm", "cell": {"a": 3.706, "b": 14.735, "c": 3.672}, "sites": [["Zr", "4c", 0, 0.1054, 0.25], ["Si", "4c", 0, 0.4478, 0.25], ["Si", "4c", 0, 0.7504, 0.25]]}}, "measured": ["Measured at an unlisted temperature: a = 3.706 Å, b = 14.735 Å and c = 3.672 Å (Zatorska et al., Journal of Alloys and Compounds 346, 154, 2002; COD 1532424). The relaxed volume is 2.2% larger. In the measured cell, the relaxed fractional coordinates put every atom within 0.03 Å of its measured place."], "notes_on_the_results": {"notes": ["Relaxed ZrSi₂: space group Cmcm, 6 atoms in the primitive cell, 17.07 Å³ per atom, 4.78 g/cm³", "Neighbours: Zr has 10 Si (4 at 2.74, 4 at 2.84 and 2 at 3.00 Å). Si1 has 2 Si at 2.38 Å (101° apart) and 6 Zr (4 at 2.74 and 2 at 3.00 Å). Si2 has 4 Si at 2.61 Å and 4 Zr at 2.84 Å. The shortest Zr–Zr distance is 3.67 Å.", "Formation energy: −0.549 eV per atom, from hcp Zr (space group P6_3/mmc) and Si (space group Fd-3m).", "Magnetism: no moments. No lower state came from starting with parallel spins.", "Band gap (LAK): none, so it is a metal. Its electrons could fill whole bands, but these overlap the next by at least 1.06 eV. The density of states at the Fermi level, averaged over about 0.1 eV, is 0.25 per eV per atom."]}, "run_times": {"this_calculation": ["VASP, LAK single point, 4 runs (6 atoms): from 52 s (48 k-points, spin-polarised, light settings) to 93 s (280 k-points, spin-polarised, light settings) on 4 vCPUs (AMD EPYC), summing to 4.8 min.", "The learned potential PET-OMat, finite-difference Hessian to precondition DFT's relaxation, 2 runs (6 atoms): 9 s each on 4 vCPUs (Intel Xeon).", "VASP, LAK relaxation (6 atoms, 216 k-points, 4 steps): 3.4 min on 4 vCPUs (AMD EPYC).", "VASP, LAK relaxation (6 atoms, 448 k-points, 3 steps): 1.8 min on 16 vCPUs (Intel Xeon).", "VASP, LAK single point with band energies (6 atoms, 448 k-points, bands at 200 k-points): 1.7 min on 16 vCPUs (AMD EPYC).", "Together these used 89 vCPU-minutes."]}}